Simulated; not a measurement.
{"series": "Wet etching of Si(NH₂)₂(OH)–NHSiH₃, with 4 further water molecules", "what_changes": "the etchant", "about": "These values are gathered from the members' own records, and the series may have further members that aren't given here. A pair of members is compared in the methods that have both. The methods disagree on it if two put it in opposite orders, each by more than any stated margin, and it's otherwise too close to tell if one is within that margin. Signs are counted likewise. A percentage is null where the mean size is within the margin. Agreement between methods doesn't show that they're right.", "quantities": [{"quantity": "the free-energy barrier at 25 °C, in kJ/mol, as the largest rise from the separate reactants, their complex or an intermediate", "methods_and_checks": ["Each cluster is a free molecule, whose name gives the bond that breaks after a dash, or as atoms 1 and 2 of its SMILES, and one step's rate isn't a film's etch rate. The functionals' values are def2-TZVPD single points by PySCF 2.15.1, in SMD water unless another continuum is named, on B3LYP-D4's structures, which a learned potential proposed, and with B3LYP-D4's vibrations. Any CCSD(T) is Psi4 1.11's DLPNO, with MP2's correction to the basis limit and ωB97M-V's solvation. The separate reactants are the cluster alone, and the etchant with its waters, each at 1 mol/L but for water, which is pure. Every method's barrier is along the path whose top is the lowest found by ωB97M-V, though it may start from a minimum beside that path, and every method's highest free energy is on that same path, which needn't be the lowest by the other methods. These calculations missed their check against measurements. ωB97M-V's barriers are 13 kJ/mol (17%) off on average for molecules in water, and order 49 of 53 clearly different pairs rightly, but its differences are about as far off as the measured ones are large. Against films' etch rates it's 27 kJ/mol (30%) off for Si, Ge and their compounds, and 44 (54%) too low for metals' oxides. It orders only 24 of 35 clear pairs of films rightly, and wrongly makes nitride faster than silica in dilute HF, and Ge slower than Si in H₂O₂.", {"for": ["OH⁻", "H₃O⁺ (hydrolysis)"], "about": "Water's own path also runs in such a bath, so a barrier above water's doesn't mean that this etchant slows the step."}]}, {"quantity": "the path's highest free energy above the separate reactants at 25 °C, in kJ/mol", "methods_and_checks": ["Each cluster is a free molecule, whose name gives the bond that breaks after a dash, or as atoms 1 and 2 of its SMILES, and one step's rate isn't a film's etch rate. The functionals' values are def2-TZVPD single points by PySCF 2.15.1, in SMD water unless another continuum is named, on B3LYP-D4's structures, which a learned potential proposed, and with B3LYP-D4's vibrations. Any CCSD(T) is Psi4 1.11's DLPNO, with MP2's correction to the basis limit and ωB97M-V's solvation. The separate reactants are the cluster alone, and the etchant with its waters, each at 1 mol/L but for water, which is pure. Every method's barrier is along the path whose top is the lowest found by ωB97M-V, though it may start from a minimum beside that path, and every method's highest free energy is on that same path, which needn't be the lowest by the other methods. These calculations missed their check against measurements. ωB97M-V's barriers are 13 kJ/mol (17%) off on average for molecules in water, and order 49 of 53 clearly different pairs rightly, but its differences are about as far off as the measured ones are large. Against films' etch rates it's 27 kJ/mol (30%) off for Si, Ge and their compounds, and 44 (54%) too low for metals' oxides. It orders only 24 of 35 clear pairs of films rightly, and wrongly makes nitride faster than silica in dilute HF, and Ge slower than Si in H₂O₂.", {"for": ["OH⁻", "H₃O⁺ (hydrolysis)"], "about": "Water's own path also runs in such a bath, so a barrier above water's doesn't mean that this etchant slows the step."}], "members": [{"member": "water", "ωB97M-V": 58.3, "PBE0-D3(BJ)": 54.5, "ωB97M-V in C-PCM": 71.6}, {"member": "OH⁻", "ωB97M-V": 57.0, "PBE0-D3(BJ)": 53.8, "r²SCAN-D4": 51.5, "LC-ωPBE-D3(BJ)": 60.3, "ωB97M-V in C-PCM": 60.4}, {"member": "H₃O⁺ (hydrolysis)", "ωB97M-V": -4.0, "PBE0-D3(BJ)": -3.0, "r²SCAN-D4": -3.0, "LC-ωPBE-D3(BJ)": -5.5, "ωB97M-V in C-PCM": -3.4}, {"member": "HF", "ωB97M-V": 13.0, "PBE0-D3(BJ)": 12.3, "r²SCAN-D4": 4.7, "LC-ωPBE-D3(BJ)": 10.6, "ωB97M-V in C-PCM": 20.9}, {"member": "F⁻", "ωB97M-V": 82.1, "PBE0-D3(BJ)": 71.4, "r²SCAN-D4": 62.9, "LC-ωPBE-D3(BJ)": 83.1, "ωB97M-V in C-PCM": 79.4}, {"member": "HF₂⁻", "ωB97M-V": 46.8, "PBE0-D3(BJ)": 38.1, "r²SCAN-D4": 29.9, "LC-ωPBE-D3(BJ)": 42.7, "ωB97M-V in C-PCM": 53.1}, {"member": "H₃PO₄", "ωB97M-V": -0.4, "PBE0-D3(BJ)": -3.2, "r²SCAN-D4": -6.5, "LC-ωPBE-D3(BJ)": -5.0, "ωB97M-V in C-PCM": 6.9}]}, {"quantity": "the free energy of the whole reaction with the neutral reagent, between separate molecules with no explicit water at 25 °C, in kJ/mol", "methods_and_checks": ["Each cluster is a free molecule, whose name gives the bond that breaks after a dash, or as atoms 1 and 2 of its SMILES, and one step's rate isn't a film's etch rate. The functionals' values are def2-TZVPD single points by PySCF 2.15.1, in SMD water unless another continuum is named, on B3LYP-D4's structures, which a learned potential proposed, and with B3LYP-D4's vibrations. Any CCSD(T) is Psi4 1.11's DLPNO, with MP2's correction to the basis limit and ωB97M-V's solvation. The separate reactants are the cluster alone, and the etchant with its waters, each at 1 mol/L but for water, which is pure.", "Against eight measured equilibria, ωB97M-V's net reactions are 28 kJ/mol (109%) too favourable for the four in which HF replaces a borate's OH, and 6 (47%) off on average for the rest.", {"for": ["HF"], "about": "Against the NBS tables (Wagman et al., J. Phys. Chem. Ref. Data 11, Suppl. 2, 1982), ωB97M-V in SMD hydrates a lone HF 14 kJ/mol (43%) too weakly, and a water 4 kJ/mol (16%) too strongly, which by itself makes the side with HF too high."}], "members": [{"member": "water", "ωB97M-V": -39.7, "PBE0-D3(BJ)": -37.1, "r²SCAN-D4": -42.0, "LC-ωPBE-D3(BJ)": -36.2, "CCSD(T)": -38.1, "ωB97M-V in C-PCM": -42.7}, {"member": "HF", "ωB97M-V": -82.7, "PBE0-D3(BJ)": -78.6, "r²SCAN-D4": -87.0, "LC-ωPBE-D3(BJ)": -78.6, "CCSD(T)": -80.7, "ωB97M-V in C-PCM": -83.0}, {"member": "H₃PO₄", "note": "The form of N[Si](N)(O)OP(=O)(O)O that is used has NH₃(Si) and O(P) in place of the named form's NH₂(Si) and OH(P), since none was found that is clearly lower by ωB97M-V.", "ωB97M-V": -62.8, "PBE0-D3(BJ)": -65.2, "r²SCAN-D4": -69.1, "LC-ωPBE-D3(BJ)": -65.9, "CCSD(T)": -62.4, "ωB97M-V in C-PCM": -55.9}], "agreement": {"margin": 4.0, "all methods": {"on_each_member's_sign": {"agree": 3, "disagree": 0}, "on_each_pair's_order": {"agree": 3, "disagree": 0}}, "PBE0-D3(BJ) against ωB97M-V": {"on_each_member's_sign": {"agree": 3, "disagree": 0}, "on_each_pair's_order": {"agree": 3, "disagree": 0}, "mean_difference": 1.43, "mean_absolute_difference_as_percent_of_the_mean_size": 4.9, "mean_absolute_difference_in_changes_between_members_as_percent_of_their_mean_size": 15.1}, "r²SCAN-D4 against ωB97M-V": {"on_each_member's_sign": {"agree": 3, "disagree": 0}, "on_each_pair's_order": {"agree": 3, "disagree": 0}, "mean_difference": -4.3, "mean_absolute_difference_as_percent_of_the_mean_size": 7.0, "mean_absolute_difference_in_changes_between_members_as_percent_of_their_mean_size": 9.3}, "LC-ωPBE-D3(BJ) against ωB97M-V": {"on_each_member's_sign": {"agree": 3, "disagree": 0}, "on_each_pair's_order": {"agree": 3, "disagree": 0}, "mean_difference": 1.5, "mean_absolute_difference_as_percent_of_the_mean_size": 5.8, "mean_absolute_difference_in_changes_between_members_as_percent_of_their_mean_size": 16.7}, "CCSD(T) against ωB97M-V": {"on_each_member's_sign": {"agree": 3, "disagree": 0}, "on_each_pair's_order": {"agree": 3, "disagree": 0}, "mean_difference": 1.33, "mean_absolute_difference_as_percent_of_the_mean_size": 2.2, "mean_absolute_difference_in_changes_between_members_as_percent_of_their_mean_size": 3.7}, "ωB97M-V in C-PCM against ωB97M-V": {"on_each_member's_sign": {"agree": 3, "disagree": 0}, "on_each_pair's_order": {"agree": 3, "disagree": 0}, "mean_difference": 1.2, "mean_absolute_difference_as_percent_of_the_mean_size": 5.5, "mean_absolute_difference_in_changes_between_members_as_percent_of_their_mean_size": 23.0}}}]}